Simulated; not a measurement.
{"formula": "Ti2Mn2Co2GeSi", "space_group": "P-4m2", "property": "Bader charges", "method": {"name": "r²SCAN, with Bader's analysis of the density", "program": "our DFT code", "known_error": "In our tests on over 100 crystals, our DFT code's and VASP's mean charges of an element differed by 0.01 e in the median, and by about 0.3 e at most, in perchlorates, where our DFT code's match a calculation with all the electrons."}, "notes": ["A Bader charge is not an oxidation state: in a salt it's usually smaller, and in an alloy it also counts how the atoms share the space.", "Our own script averages the atoms' charges, and gives any maximum of the density on a bond between two like atoms of a non-metal or metalloid to those atoms.", "The remaining notes are on the crystal's structure and ground state.", "r²SCAN puts the magnetic metals Cr, Fe and Co too low in energy beside many of their compounds, so one that has been made can seem unstable, most of all where that element is among its competing phases.", "In an intermetallic compound, boride, carbide or silicide of a transition metal, the gap in r²SCAN can be too wide as well as too narrow."], "values": {"mean_charges_e": {"Ti": 1.31, "Mn": -0.25, "Co": -0.7, "Ge": -0.44, "Si": -0.27}, "mean_basin_volumes_Å3": {"Ti": 8.8, "Mn": 11.8, "Co": 12.6, "Ge": 14.2, "Si": 13.1}}, "structure": {"cell": {"a": 4.045, "c": 5.727}, "sites": [["Ti", "1a", 0, 0, 0], ["Ti", "1c", 0.5, 0.5, 0.5], ["Mn", "2g", 0, 0.5, 0.2541], ["Co", "2g", 0, 0.5, 0.7451], ["Ge", "1b", 0.5, 0.5, 0], ["Si", "1d", 0, 0, 0.5]], "relaxed_in": "r²SCAN", "starting_structure": "a calculated one from the Open Quantum Materials Database"}, "ground_state": {"method": "r²SCAN", "program": "our DFT code", "energy_above_hull_meV_per_atom": 147, "magnetic_order": "none"}, "run_times": {"this_property": ["Our DFT code, r²SCAN single point with Bader charges (8 atoms, 392 k-points): 34 s on 4 vCPUs (AMD EPYC)."]}}